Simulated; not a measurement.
{"formula": "NiRhO4", "space_group": "Cmmm", "property": "magnetic ordering temperature, exchange couplings and magnons", "method": {"name": "r²SCAN linear response, with a classical Monte Carlo", "program": "The DFT code and UppASD 6.0.2"}, "notes": ["These values belong to the calculated collinear order, which may well not be the real one, and another order would have others.", "The spins are turned slightly, with all the electrons free to relax, and the energy is mapped on E = −Σ J e·e over pairs of unit vectors, so a positive J favours parallel spins.", "The response leaves out the U with which the crystal was relaxed.", "The model leaves out anisotropy, which can hold a collinear order against a small gain.", "The Curie–Weiss temperature is much rougher than an ordering temperature, and can have the wrong sign where couplings compete.", "A coupling's neighbours are the number of such pairs that an atom of its first site has, on average.", "An element's sites are numbered as they come in the structure.", "The remaining notes are on the crystal's structure and ground state.", "r²SCAN+U can choose the wrong magnetic order, or give one to a crystal that really has none."], "caution": "Some of these results are doubtful; see the notes after them.", "values": {"curie_temperature_K": null, "mean_field_temperature_K": null, "curie_weiss_temperature_K": 245, "model_keeps_the_order": false, "magnon_bandwidth_meV": null, "mean_spins_with_what_they_induce_μB": {"Ni": 0.89, "Rh": 1.09}, "chief_couplings": [{"pair": "Ni–Ni", "distance_Å": 3.03, "neighbours": 2, "spins": "parallel", "J_meV": 41.5}, {"pair": "Ni–Ni", "distance_Å": 4.42, "neighbours": 4, "spins": "parallel", "J_meV": 2.7}, {"pair": "Ni–Ni", "distance_Å": 6.06, "neighbours": 2, "spins": "parallel", "J_meV": 5.0}, {"pair": "Ni–Ni", "distance_Å": 6.21, "neighbours": 2, "spins": "parallel", "J_meV": 3.7}, {"pair": "Rh–Rh", "distance_Å": 3.03, "neighbours": 2, "spins": "parallel", "J_meV": 6.4}, {"pair": "Ni–Rh", "distance_Å": 3.45, "neighbours": 4, "spins": "opposed", "J_meV": 1.7}, {"pair": "Ni–Rh", "distance_Å": 3.49, "neighbours": 4, "spins": "opposed", "J_meV": 1.0}]}, "structure": {"cell": {"a": 6.209, "b": 6.293, "c": 3.032}, "sites": [["Ni", "2a", 0, 0, 0], ["Rh", "2c", 0.5, 0, 0.5], ["O", "4h", 0.197, 0, 0.5], ["O", "4i", 0, 0.3033, 0]], "relaxed_in": "r²SCAN+U (U = 2.4 eV on Ni)", "starting_structure": "a calculated one from the Open Quantum Materials Database"}, "ground_state": {"method": "r²SCAN+U", "program": "dft", "energy_above_hull_meV_per_atom": 90, "magnetic_order": "ferrimagnetic"}, "notes_on_the_results": {"notes": ["An oxide or a halide without a gap is often a false metal, whose couplings can be far from the real crystal's.", "In this calculation it is a metal. The moment on O1 (0.22 μB) counts as induced, and not as a spin. Induced moments are by Hirshfeld's partitioning.", "All of one atom's couplings add up to: Ni +96.5, Rh −1.49 meV. In such a sum each counts as positive where it favours this order. The model fades them out between 12 and 24 Å, and each sum is of the faded ones, though the chief couplings are given whole. In the model, parallel spins lie 13 meV per spin below this order, with the structure held.", "Cooled in UppASD, the model ends in another collinear order, 13 meV per spin below this order. That gain is 34.9% of the cooled state's energy. In that state the Ni–Rh pairs at 3.45 Å that are opposed in this order have a mean cosine of +1.00, and the Ni–Rh pairs at 3.49 Å that are opposed in this order have a mean cosine of +1.00.", "In a classical Monte Carlo (UppASD) the cooled state orders at 236 K, against 429 K in mean field. Since that state isn't the collinear order that was calculated, neither of its temperatures is given as a value. Couplings from small turns may not hold so far from the calculated order, so they suggest only that turning some spins would lower it. Moments this small change their size as they turn, which the model leaves out, so the temperatures may be wrong by a factor of two or more. In a ferrimagnet the Curie–Weiss temperature describes only the susceptibility far above the transition, and says little about the transition itself.", "The response is on a k-mesh of 1,458 points, with a smearing of 0.1 eV.", "A metal's distant couplings converge slowly. In our test on 142 metals of up to 16 atoms, by the force theorem, a k-mesh 1.5 times as fine, with the couplings faded out by 36 Å, changed the mean-field temperature by a median 1%. It changed those stiffnesses and magnon speeds that we would give as values by a median 3%, and one in ten by over 14%, and it reversed the order's stability against small turns in 9 of the metals.", "The remaining notes are on the crystal's structure and ground state.", "The crystal comes out as a metal with its U, which suits insulators: a U favours moments, and an order of charges or orbitals that would open a gap can be missed.", "The ground state leaves out spin–orbit coupling, which is strong on Rh, and can change or remove the moments, and with them the order and any gap."]}, "run_times": {"this_property": ["r²SCAN single point (6 atoms, 216 k-points, spin-polarised, light settings): 19 s on 4 vCPUs (Intel Xeon).", "r²SCAN single point with exchange couplings (6 atoms, 1,458 k-points, spin-polarised): 14 min on 4 vCPUs (Intel Xeon).", "UppASD, classical Heisenberg Monte Carlo temperature scan with the model's ground state (2 spins and 1,966 couplings per cell, supercells of some thousands of spins): 12 min on 4 vCPUs (AMD EPYC).", "Together these used 1.8 vCPU-hours."]}}